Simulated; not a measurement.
{"series": "A molecule breaks one of a surface atom's bonds (the etchant: H₂O₂; the proton's relay: none; the surface: Si₀.₅Ge₀.₅(100)-(2×1), with one H on each dimer atom; the site: 3; the atom's end groups: H; the atom's bonds to the solid: 3; the kind of bond: one to the solid)", "what_changes": "the bond", "about": "These values are gathered from the members' own records, and the series may have further members that aren't given here. A pair of members is compared in the methods that have both. The methods disagree on it if two put it in opposite orders, each by more than any stated margin, and it's otherwise too close to tell if one is within that margin. Signs are counted likewise. A percentage is null where the mean size is within the margin. Agreement between methods doesn't show that they're right.", "quantities": [{"quantity": "the reaction energy, in eV", "methods_and_checks": ["Plane-wave PAW DFT on slabs in the DFT code, with no zero-point terms. A learned potential proposed the structures, r²SCAN+rVV10 converged them, and any other method is a single point on those. Where 17 saddles from the same search were set against experiments, mostly for small molecules on silicon and metals, r²SCAN+rVV10's energy from the gas was off by 0.38 eV on average (70% of their mean size), and too low in 16. Against seven measured activation energies of eliminations from silanes, halodisilanes and germanes in the gas, r²SCAN+rVV10 with zero-point terms was off by 0.18 eV on average (8%), and missed our mark on the changes between like reactions (0.28 eV off, or about 100% of their mean size). On those molecules ωB97M-V (7%) and CCSD(T) (5%) met our marks. The highest step of one atom's removal didn't predict the measured activation energies of eight whole etches of Si and SiO₂, and missed our mark. Three of those, all by halogens or their atoms, had a stage for which no path to a stable product was found, and the other five were off by 0.8 eV on average (about 80%). RPBE has no dispersion term, so can put a state that dispersion binds, as it does a large adsorbed molecule, far too high. The methods' agreement is therefore also counted without it."], "members": [{"member": "to *Si (a back bond)", "note": "Its own record lists a doubt. A search for the etchant's first reaction there has a record of its own.", "r²SCAN+rVV10": -3.55, "HSE06-D3(BJ)": -3.35, "rev-vdW-DF2": -3.34, "RPBE": -2.69, "ωB97M-V": -3.56}, {"member": "to *SiH (a dimer bond)", "note": "Its own record lists a doubt. A search for the etchant's first reaction there has a record of its own.", "r²SCAN+rVV10": -4.66, "HSE06-D3(BJ)": -4.52, "rev-vdW-DF2": -4.38, "RPBE": -3.79, "ωB97M-V": -4.69}], "agreement": {"margin": 0.03, "all methods but RPBE": {"on_each_member's_sign": {"agree": 2, "disagree": 0}, "on_each_pair's_order": {"agree": 1, "disagree": 0}}, "all methods": {"on_each_member's_sign": {"agree": 2, "disagree": 0}, "on_each_pair's_order": {"agree": 1, "disagree": 0}}, "HSE06-D3(BJ) against r²SCAN+rVV10": {"on_each_member's_sign": {"agree": 2, "disagree": 0}, "on_each_pair's_order": {"agree": 1, "disagree": 0}, "mean_difference": 0.17, "mean_absolute_difference_as_percent_of_the_mean_size": 4.1, "mean_absolute_difference_in_changes_between_members_as_percent_of_their_mean_size": 5.4}, "rev-vdW-DF2 against r²SCAN+rVV10": {"on_each_member's_sign": {"agree": 2, "disagree": 0}, "on_each_pair's_order": {"agree": 1, "disagree": 0}, "mean_difference": 0.245, "mean_absolute_difference_as_percent_of_the_mean_size": 6.0, "mean_absolute_difference_in_changes_between_members_as_percent_of_their_mean_size": 6.3}, "ωB97M-V against r²SCAN+rVV10": {"on_each_member's_sign": {"agree": 2, "disagree": 0}, "on_each_pair's_order": {"agree": 1, "disagree": 0}, "mean_difference": -0.02, "mean_absolute_difference_as_percent_of_the_mean_size": 0.5, "mean_absolute_difference_in_changes_between_members_as_percent_of_their_mean_size": 1.8}, "RPBE against r²SCAN+rVV10": {"on_each_member's_sign": {"agree": 2, "disagree": 0}, "on_each_pair's_order": {"agree": 1, "disagree": 0}, "mean_difference": 0.865, "mean_absolute_difference_as_percent_of_the_mean_size": 21.1, "mean_absolute_difference_in_changes_between_members_as_percent_of_their_mean_size": 0.9}}}]}